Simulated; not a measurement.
{"formula": "LaScS3", "space_group": "Pnma", "property": "band gap under pressure", "method": {"name": "r²SCAN, from cells of slightly less and more volume with the shape and atoms relaxed, at 0 K", "program": "dft", "known_error": "In our tests of r²SCAN on nine mostly stiff crystals without moments, the gap's dE/d ln V was on average 1.0 eV from the measured one and its dE/dP 7 meV per GPa, though a soft crystal's error per GPa can be many times that."}, "caution": "The crystal's structure or ground state is in some doubt; see the notes after the results.", "structure": {"cell": {"a": 8.124, "b": 3.952, "c": 13.515}, "sites": [["La", "4c", 0.0825, 0.25, 0.1735], ["Sc", "4c", 0.3393, 0.25, 0.9457], ["S", "4c", 0.1924, 0.25, 0.7836], ["S", "4c", 0.3413, 0.25, 0.5149], ["S", "4c", 0.481, 0.25, 0.113]], "relaxed_in": "r²SCAN", "starting_structure": "a calculated one from the Alexandria database"}, "values": {"gap_slope_with_pressure_meV_per_GPa": -14.4, "gap_slope_with_log_volume_eV": 1.09, "least_direct_gap_slope_with_log_volume_eV": 1.09, "hydrostatic_bulk_modulus_GPa": 75.8}, "ground_state": {"method": "r²SCAN", "program": "dft", "energy_above_hull_meV_per_atom": 33, "band_gap_eV": 0.54, "magnetic_order": "none"}, "notes_on_the_results": {"notes": ["With 2% less and more volume (steps of 0.02 in ln V), and the shape and atoms relaxed, the pressure changes by +1.62 and −1.41 GPa, which is a bulk modulus of 75.8 GPa. Each 1% of volume changes a by 0.58%, b by 0.19% and c by 0.23%.", "The r²SCAN gap changes by −18 meV when squeezed and by +25 meV when stretched, so dE/d ln V is 1.09 eV and dE/dP is −14.4 meV per GPa.", "The gap stays direct, so the least direct gap has nearly the same slope.", "The remaining notes are on the crystal's structure and ground state.", "The crystal lies 33 meV per atom above another structure of this formula, one from the Materials Project in space group Pnma too but with its atoms arranged differently.", "At its size, the gap in r²SCAN is typically 20 to 40% too narrow, by our tests, and can be under half the real one."]}, "run_times": {"this_property": ["r²SCAN relaxation in a fixed cell, 8 runs (20 atoms, 84 k-points): from 10 s (1 step) to 24 s (4 steps) on 16 vCPUs, summing to 2.3 min.", "r²SCAN single point with band energies, 3 runs (20 atoms, 60 k-points, bands at 26 k-points): 8 to 17 s each on 16 vCPUs, summing to 34 s.", "Together these used 45 vCPU-minutes."]}}